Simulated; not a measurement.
{"formula": "La3CuSiSe7", "space_group": "P6_3", "property": "Seebeck coefficient against doping and temperature", "of": {"carriers": "holes"}, "method": {"name": "Boltzmann equation at a constant relaxation time, on r²SCAN's bands with spin–orbit coupling and without rVV10", "program": "The DFT code and BoltzTraP2 26.3.1", "known_error": "In our only tests with gaps over 1 eV in r²SCAN, on three oxides and TiCoSb, whose gaps reach 2.2 eV, it fell short of all 14 measured coefficients, typically by a third. Our checks add no k-points between the lines that a note describes, so a value can occasionally be off by several times what they show, above all where many bands cross near an edge, as in a supercell."}, "notes": ["Each mass is that of one parabolic band with as many holes and the same conductivity or Seebeck coefficient.", "The values without an axis are for grains of all orientations side by side.", "While one sign of carrier conducts, the coefficient depends on how the relaxation time changes with energy, and not on its length. The second set of values has scattering in proportion to the density of states, which in doped crystals missed measurements by more, nearly always falling short, and sometimes had the wrong sign.", "The highest power factor is sought among the dopings of 10¹⁷ to 10²¹ per cm³ that give the coefficient the carriers' own sign, and leave the Fermi level within 0.5 eV of the gap.", "Doping only moves the Fermi level in the static crystal's bands, which is crude at 10²¹ per cm³. Phonon drag and polarons are left out, and whether the crystal can be so doped or so heated isn't calculated.", "The remaining notes are on the crystal's structure and ground state.", "r²SCAN+rVV10 puts Cu's and Ag's filled d levels too high, so such a compound's gap is typically 0.6 to 1.1 eV too narrow, and can close."], "structure": {"cell": {"a": 10.713, "c": 6.099}, "sites": [["La", "6c", 0.1281, 0.3565, 0], ["Cu", "2a", 0, 0, 0.4748], ["Si", "2b", "1/3", "2/3", 0.5874], ["Se", "2b", "1/3", "2/3", 0.2191], ["Se", "6c", 0.0899, 0.2516, 0.4855], ["Se", "6c", 0.1079, 0.5837, 0.7292]], "relaxed_in": "r²SCAN+rVV10", "starting_structure": "a calculated one from the Materials Project"}, "values": {"net_doping_per_cm3": [1e+18, 1e+19, 1e+20, 1e+21], "seebeck_coefficient_microvolt_per_K": {"300 K": [524, 330, 166, 46], "600 K": [642, 445, 254, 84], "900 K": [698, 500, 303, 118]}, "seebeck_coefficient_with_scattering_by_density_of_states_microvolt_per_K": {"300 K": [438, 242, 75, -7], "600 K": [552, 355, 166, 18], "900 K": [621, 423, 228, 54]}, "seebeck_coefficient_by_axis_microvolt_per_K": {"a": {"300 K": [519, 324, 159, 42], "600 K": [636, 438, 247, 78], "900 K": [689, 491, 294, 107]}, "c": {"300 K": [554, 361, 198, 58], "600 K": [671, 474, 280, 104], "900 K": [729, 531, 335, 152]}}, "conductivity_over_relaxation_time_1e18_per_ohm_m_s": {"300 K": [0.022, 0.22, 1.8, 11], "600 K": [0.014, 0.14, 1.3, 8.1], "900 K": [0.0089, 0.089, 0.85, 6.1]}, "conductivity_over_relaxation_time_by_axis_1e18_per_ohm_m_s": {"a": {"300 K": [0.028, 0.28, 2.3, 12], "600 K": [0.017, 0.16, 1.5, 9.3], "900 K": [0.011, 0.1, 1.0, 6.9]}, "c": {"300 K": [0.0097, 0.096, 0.93, 7.3], "600 K": [0.0077, 0.077, 0.75, 5.7], "900 K": [0.0058, 0.058, 0.57, 4.6]}}, "undoped_seebeck_coefficient_microvolt_per_K": {"900 K": -485}, "undoped_seebeck_coefficient_with_scattering_by_density_of_states_microvolt_per_K": {"900 K": -698}, "undoped_seebeck_coefficient_by_axis_microvolt_per_K": {"a": {"900 K": -256}, "c": {"900 K": -796}}, "undoped_conductivity_over_relaxation_time_1e18_per_ohm_m_s": {"900 K": 0.00015}, "undoped_conductivity_over_relaxation_time_by_axis_1e18_per_ohm_m_s": {"a": {"900 K": 0.00013}, "c": {"900 K": 0.00019}}, "undoped_carriers_of_each_sign_per_cm3": {"900 K": 4600000000000000.0}, "fermi_level_below_the_valence_band_top_eV": {"300 K": [-0.09, -0.03, 0.04, 0.17], "600 K": [-0.26, -0.14, -0.02, 0.14], "900 K": [-0.47, -0.29, -0.1, 0.1]}, "conductivity_mass_in_electron_masses": {"300 K": [1.3, 1.3, 1.5, 2.6], "600 K": [2.1, 2.1, 2.2, 3.5], "900 K": [3.1, 3.2, 3.3, 4.6]}, "seebeck_mass_in_electron_masses": {"300 K": [1.3, 1.3, 1.5, 1.5], "600 K": [1.6, 1.6, 1.6, 1.5], "900 K": [1.6, 1.6, 1.6, 1.5]}, "highest_power_factor_over_relaxation_time_1e10_W_per_m_K2_s": {"300 K": 5.5, "600 K": 9.7, "900 K": 11}, "doping_at_that_power_factor_per_cm3": {"300 K": 2e+20, "600 K": 3e+20, "900 K": 4e+20}, "seebeck_coefficient_at_that_power_factor_microvolt_per_K": {"300 K": 121, "600 K": 175, "900 K": 190}, "gap_of_these_bands_eV": 1.71}, "ground_state": {"method": "r²SCAN+rVV10", "program": "dft", "energy_above_hull_meV_per_atom": 0, "magnetic_order": "none"}, "notes_on_the_results": {"notes": ["The bands have a gap of 1.71 eV, against a gap of 1.79 eV without spin–orbit coupling. r²SCAN puts empty f bands too low and filled ones too high, so these results would be unreliable if the narrow f bands of La lay near a band edge, which this calculation doesn't tell.", "Within 0.3 eV of their top, the valence bands have maxima at a point near k = (0, 0, 0.1) (2 valleys, in one spin–orbit branch), at Γ (one valley, 0.08 eV lower), at A (one valley, 0.21 eV lower) and at K (2 valleys, 0.30 eV lower). Here k is in the reciprocal axes of the conventional cell. Valleys with a barrier of under 15 meV between them count as one. Where the coupling parts the spins, a valley that is named for a point may lie beside it. Where two bands cross, the interpolation can make the crossing look like a valley.", "The sums count the calculated bands' states within 1.2 eV of the band edges, with BoltzTraP2's limit on the Fermi function's argument (fd._FD_XMAX) set to 60. For the second set, our script finds the mean squared velocity at each energy in bins of 0.005 meV, on up to eight randomly shifted k-meshes.", "BoltzTraP2 interpolated the bands from 190 k-points that symmetry leaves distinct, and misses further points near the edges by about 1 meV. The crystal's lattice planes lie up to 9.3 Å apart, so each k-point near a band edge was put on a line of 16 across the zone, at right angles to those planes. As a check, the sums were repeated with lines of half as many, with other random shifts. That changes the given tables of Seebeck coefficients and conductivities by 3% or less, with a coefficient's size taken as at least 86 μV/K and at most 500.", "The undoped values hang on the gap, and the coefficient above all on the assumption that electrons and holes have the same relaxation time. At 900 K they hold only for a perfect crystal, since a real one's defects can outnumber so few carriers. At 300 and 600 K so few carriers cross the gap that they aren't given."]}, "run_times": {"this_property": ["r²SCAN single point (24 atoms, 36 k-points): 43 s on 4 vCPUs (AMD EPYC).", "r²SCAN single point (24 atoms, 96 k-points): 17 s on 16 vCPUs (AMD EPYC).", "r²SCAN single point with band energies, 2 runs (24 atoms, 36 k-points): 35 s (bands at 37 k-points) and 36 s (bands at 27 k-points) on 16 vCPUs (AMD EPYC).", "r²SCAN+SOC single point with band energies, 3 runs (24 atoms, 36 k-points): from 78 s (bands at 3 k-points) to 7.9 min (bands at 77 k-points) on 16 vCPUs (Intel Xeon), summing to 11 min.", "r²SCAN+SOC single point with band energies, 2 runs (24 atoms, 36 k-points, bands at 68 k-points): 6.4 to 11 min each on 16 vCPUs (Intel Xeon).", "BoltzTraP2, band interpolation and Boltzmann transport, 2 runs (24 atoms, 66 bands): 39 s (190 irreducible k-points) and 40 s (86 irreducible k-points) on 4 vCPUs (AMD EPYC).", "BoltzTraP2, band interpolation and search for valleys (24 atoms, 66 bands, 60 irreducible k-points): 2 s on 4 vCPUs (AMD EPYC).", "Together these used 8.1 vCPU-hours."]}}